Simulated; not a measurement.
{"formula": "La2Pd5Ag", "space_group": "I4/mmm", "property": "electric field gradients and quadrupole couplings", "method": {"name": "r²SCAN", "program": "our DFT code", "known_error": "In our tests on 74 crystals, 83 quadrupole couplings of various elements lay typically 10% from the measured ones, and within 25% four times in five, though small ones can be far off."}, "notes": ["The gradients are for atoms at rest. Vzz is the tensor's principal value of largest size. A coupling is the size of eQVzz/h, for the isotope's tabulated quadrupole moment Q (Stone, IAEA, INDC(NDS)-0833, 2021). A site's number counts its element's sites in the structure's order."], "caution": "Some of these results are doubtful; see the notes after them.", "values": {"sites": {"La": {"Vzz_1e21_V_per_m2": -1.93, "asymmetry": 0.33, "Vzz_axis": "at right angles to c (towards a neighbouring Pd)", "isotope": "139La", "quadrupole_coupling_size_MHz": 9.61, "highest_NQR_line_MHz": 2.04}, "Pd1": {"Vzz_1e21_V_per_m2": -10.7, "asymmetry": 0.0, "isotope": "105Pd", "quadrupole_coupling_size_MHz": 170, "highest_NQR_line_MHz": 51.1}, "Pd2": {"Vzz_1e21_V_per_m2": -11.8, "asymmetry": 0.02, "isotope": "105Pd", "quadrupole_coupling_size_MHz": 188, "highest_NQR_line_MHz": 56.3}, "Ag": {"Vzz_1e21_V_per_m2": -10.3, "asymmetry": 0.0}}}, "structure": {"cell": {"a": 6.082, "c": 8.209}, "sites": [["La", "4c", 0, 0.5, 0], ["Pd", "2a", 0, 0, 0], ["Pd", "8f", 0.25, 0.25, 0.25], ["Ag", "2b", 0, 0, 0.5]], "relaxed_in": "r²SCAN", "starting_structure": "a calculated one from the Open Quantum Materials Database"}, "ground_state": {"method": "r²SCAN", "program": "our DFT code", "energy_above_hull_meV_per_atom": 18, "magnetic_order": "none"}, "notes_on_the_results": {"notes": ["At La, a coarser mesh of k-points changes the gradient by 10%.", "The gradient at Pd1 and Pd2 is what is left of large parts that cancel. In our repeats of gradients over 0.3 × 10²¹ V/m² that passed our other checks, our DFT code's and VASP's sizes differed by over a quarter at 3 of 36 sites of Pd and 12 of 55 of Pt.", "At Pd1, Pd2 and Ag, a coarser mesh of k-points may change the gradient by up to a quarter, or by 0.04 × 10²¹ V/m² where it is small."]}, "run_times": {"this_property": ["Our DFT code, r²SCAN single point with electric field gradients (8 atoms, 14×14×14 k-mesh): 15 s on 16 vCPUs (AMD EPYC).", "Our DFT code, r²SCAN single point with electric field gradients (8 atoms, 11×11×11 k-mesh): 27 s on 4 vCPUs (AMD EPYC).", "Together these used 5.8 vCPU-minutes."]}}